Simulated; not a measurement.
{"formula": "Y5Se2S5", "space_group": "C2/m", "property": "orbital make-up of the electronic states", "method": {"name": "r²SCAN, with Löwdin's projections of the states", "program": "our DFT code", "known_error": "In our tests on 61 crystals, our DFT code and VASP agreed within 0.05 eV on a centre and 1 point on a share nine times in ten, but another choice of orbitals often changes a share by 10 to 60% of itself, and typically moves a centre by 0.1 eV, or by 0.3 for an early metal's d and 0.7 for a metal's p."}, "notes": ["Our DFT code projects the states on free atoms' orbitals, made orthogonal by Löwdin's method, and our own script averages over energy, so counts and shares are approximate.", "A shell's centre is the mean energy of the middle 80% of its filled states, over all its element's atoms, and its marks are the means around their 10% and 90% points. Its count includes its share of the bonds, so a formally empty shell has one too.", "Energies are from the Fermi level, and states are counted down to −17 eV. A shell may have gaps between its marks, so its centre is a mean and needn't be a level. Weight in a distant band can pull a mark far out, and the centre too.", "Densities of states are of both spins, and are converged to about 5%, except beside narrow peaks and in dips. Those at the Fermi level are averaged over about 0.1 eV, so beside a steep edge they take in its tail.", "The rest of the states lies in shells that aren't named, such as most elements' outer s, or in no orbital, as between the atoms. Most metals' empty p shells aren't projected on, so their neighbours' counts and shares take in part of that weight.", "The d shell of Y is wide enough to take in part of the neighbours' states, so its weight in the filled states and at the Fermi level can be too high.", "These states are calculated without spin–orbit coupling, which would split Se 4p."], "structure": {"cell": {"a": 12.983, "b": 3.827, "c": 11.845, "beta": 103.72}, "sites": [["Y", "2a", 0, 0, 0], ["Y", "4i", 0.1142, 0, 0.4287], ["Y", "4i", 0.2908, 0, 0.1846], ["Se", "4i", 0.0418, 0, 0.7814], ["S", "2d", 0, 0.5, 0.5], ["S", "4i", 0.2618, 0, 0.6462], ["S", "4i", 0.3427, 0, 0.9491]], "relaxed_in": "r²SCAN", "starting_structure": "a calculated one from the Alexandria database"}, "values": {"filled_shells": {"Y 4d": {"electrons_per_atom": 1.8, "centre_eV": null, "lower_mark_eV": null, "upper_mark_eV": -1.8}, "Se 4p": {"electrons_per_atom": 4.7, "centre_eV": -3.72, "lower_mark_eV": -5.3, "upper_mark_eV": -2.6}, "S 3p": {"electrons_per_atom": 4.8, "centre_eV": -4.49, "lower_mark_eV": -5.8, "upper_mark_eV": -3.1}}, "states_at_the_fermi_level_per_eV_per_atom": 0.12, "mean_states_per_eV_per_atom_in_ranges_from_the_fermi_level": {"−1.5 to 0 eV": 0.056, "−0.3 to 0 eV": 0.12, "0 to 0.3 eV": 0.2, "0 to 1.5 eV": 0.45}, "shares_at_the_fermi_level_percent": {"Y 4d": 85, "S 3p": 8, "Se 4p": 2, "the rest": 6}, "states_at_the_fermi_level_per_eV_per_atom_of_its_element": {"Y 4d": 0.25, "Se 4p": 0.015, "S 3p": 0.023}}, "ground_state": {"method": "r²SCAN", "program": "our DFT code", "energy_above_hull_meV_per_atom": 24, "magnetic_order": "none"}, "notes_on_the_results": {"notes": ["Part of Y 4d lies far down, among the s bands, which pull its lower mark down to −12.9 eV, and can pull its centre too, which comes out at −5.15 eV, so neither is given as a value.", "Within 1.5 eV of the Fermi level the density of states, per eV and atom and averaged over about 0.1 eV, is highest (0.91) at the upper end of that range. Unaveraged, it is under 0.002, as in a gap or a very light band, from about −2.08 to −1.03 eV."]}, "run_times": {"this_property": ["Our DFT code, r²SCAN single point with density of states (12 atoms, 300 k-points, 1,944-point k-mesh for the density of states): 60 s on 16 vCPUs (AMD EPYC)."]}}